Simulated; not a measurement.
{"formula": "LaCrSe3", "space_group": "Pnma", "property": "infrared spectrum", "method": {"name": "r²SCAN, from the harmonic vibrations at Γ and the Born charges, with those charges from Berry phases, and with the electronic permittivity in PBEsol+U (U = 2.8 eV on Cr)", "program": "dft", "known_error": "In our tests of r²SCAN on 200 measured infrared and Raman lines of 41 crystals, half of the frequencies were within 1.6% and nine in ten within 7%, soft ones worst, but no intensity was compared with a measurement; none of those tests was on a magnet."}, "notes": ["By symmetry, the optical modes are 10Ag + 5B1g + 10B2g + 5B3g, seen in Raman spectra alone; 9B1u + 4B2u + 9B3u, seen in infrared spectra alone; and 5Au, seen in neither.", "Only a few kinds of bond are examined in naming a mode's motion, so it may also stretch others.", "The magnetic order has less symmetry than the atoms, and the modes are averaged over its domains, so any splitting that it causes is left out.", "The lines are at their harmonic, transverse frequencies. Stability away from Γ wasn't calculated. Intensities are areas, averaged over directions and for a mole of the formula as it's written. A relative one has the largest as 100, and is null where symmetry forbids the line. Brackets give the direction of the field that is absorbed. Only the main shares of the kinetic energy are given.", "The remaining notes are on the crystal's structure and ground state.", "r²SCAN can choose the wrong magnetic order, or give one to a crystal that really has none."], "caution": "Some of these results are doubtful; see the notes after them.", "structure": {"cell": {"a": 8.256, "b": 3.997, "c": 13.824}, "sites": [["La", "4c", 0.091, 0.25, 0.1717], ["Cr", "4c", 0.3394, 0.25, 0.9482], ["Se", "4c", 0.1931, 0.25, 0.788], ["Se", "4c", 0.3396, 0.25, 0.5054], ["Se", "4c", 0.487, 0.25, 0.1066]], "relaxed_in": "r²SCAN", "starting_structure": "a calculated one from the Materials Project"}, "values": {"infrared_active_lines": 22, "strongest_line_cm-1": null}, "ground_state": {"method": "r²SCAN", "program": "dft", "energy_above_hull_meV_per_atom": 0, "magnetic_order": "antiferromagnetic"}, "notes_on_the_results": {"notes": ["Those differ slightly, which adds to the error of any difference between the runs, and can by itself fail a check.", "HSE06 gave no electronic permittivity. The response to a field didn't converge with the k-points of our usual mesh, and no finer one was run. So PBEsol stood in for HSE06, with a U of 2.8 eV on Cr. In our tests PBEsol+U's value was 8 to 34% above HSE06's in seven magnets, and 81% in one with a narrow gap, so it doesn't compare well with another crystal's in HSE06. In PBEsol+U the least direct gap is only 0.19 eV, under our limit of 0.3 eV, below which the response to a field may not be converged. So the spectrum's numbers are only as calculated, and none but the number of lines counts as a value.", "The Born charges, as means over directions and each element's atoms, are 4.55 for La, 2.45 for Cr and −2.33 for Se. A line's dipole needn't follow from the mean Born charges, since their principal values run from 1.32 to 3.62 for Cr and from −3.46 to −1.36 for Se.", "The remaining notes are on the crystal's structure and ground state.", "Without a U, the gap in r²SCAN of a compound with moments on an open d shell can be several times too narrow."]}, "run_times": {"this_property": ["r²SCAN finite-difference Γ-point phonons with their ground state (40 atoms, 48 k-points, spin-polarised): 5.0 h on 16 vCPUs (AMD EPYC).", "r²SCAN single point with Berry-phase polarisation, 41 runs (40 atoms, 90 k-points, spin-polarised): 14 to 47 min each on 32 vCPUs (AMD EPYC), summing to 19 h.", "HSE06 single point (40 atoms, 18 k-points, spin-polarised): 5.0 min on 16 vCPUs (AMD EPYC).", "HSE06 DFPT permittivity and Born charges with their ground state (40 atoms, 18 k-points, spin-polarised): 5.7 h on 32 vCPUs (AMD EPYC).", "PBEsol+U single point (40 atoms, 18 k-points, spin-polarised): 18 s on 16 vCPUs (AMD EPYC).", "PBEsol+U single point, 5 runs (40 atoms, 18 k-points, spin-polarised): 50 s to 3.6 min each on 4 vCPUs, summing to 9.0 min.", "PBEsol+U search for the lowest filling of the orbitals (40 atoms, 4 k-points, spin-polarised, light settings): 81 s on 4 vCPUs (Intel Xeon Platinum 8259CL).", "PBEsol+U single point (40 atoms, 48 k-points, spin-polarised): 32 s on 16 vCPUs (AMD EPYC).", "PBEsol+U single point with band energies, 3 runs (40 atoms, 48 k-points, spin-polarised): from 56 s (bands at 24 k-points) to 2.2 min (bands at 61 k-points) on 16 vCPUs (AMD EPYC), summing to 5.4 min.", "PBEsol+U DFPT permittivity and Born charges with their ground state (40 atoms, 48 k-points, spin-polarised): 2.7 h on 32 vCPUs (Intel Xeon).", "PBEsol+U DFPT permittivity and Born charges with their ground state (40 atoms, 192 k-points, further k-points of its own for the field's response, spin-polarised): 25 min on 32 vCPUs (Intel Xeon).", "Together these used 988 vCPU-hours."]}}